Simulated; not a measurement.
{"series": "Exchange of Me in GeMe4 with a co-reactant, in the gas", "what_changes": "the co-reactant", "about": "These values are gathered from the members' own records, and the series may have further members that aren't given here. A pair of members is compared in the methods that have both. The methods disagree on it if two put it in opposite orders, each by more than any stated margin, and it's otherwise too close to tell if one is within that margin. Signs are counted likewise. A percentage is null where the mean size is within the margin. Agreement between methods doesn't show that they're right.", "quantities": [{"quantity": "the reaction's enthalpy at 298 K, in kJ/mol", "methods_and_checks": ["Single points, in Gaussian bases, on PBE0-D3(BJ) structures, with shared vibrational and spin–orbit terms. CCSD(T) is in a triple-zeta basis, with MP2's correction to quadruple zeta. A member may never have been made. The check that follows covers only the members that are marked as within it. On 30 measured exchange enthalpies (nearly all the mean, per ligand, of replacing all of a centre's halides, methyls or hydrides with HF or water), ωB97M-V is off by a mean of 5 kJ/mol (11%), and passes the marks that were set beforehand."], "members": [{"member": "HF, which leaves F on the centre and gives H–Me", "note": "It's within the check.", "ωB97M-V": -98.3, "PBE0-D3(BJ)": -91.9, "r²SCAN-D4": -105.3, "ωB97M(2)": -97.9, "CCSD(T)": -90.8}, {"member": "NH3, which leaves NH2 on the centre and gives H–Me", "ωB97M-V": -23.6, "PBE0-D3(BJ)": -21.2, "r²SCAN-D4": -25.7, "ωB97M(2)": -24.8, "CCSD(T)": -24.1}, {"member": "H2O, which leaves OH on the centre and gives H–Me", "ωB97M-V": -53.0, "PBE0-D3(BJ)": -48.5, "r²SCAN-D4": -58.2, "ωB97M(2)": -54.6, "CCSD(T)": -51.2}, {"member": "H2S, which leaves SH on the centre and gives H–Me", "ωB97M-V": -68.4, "PBE0-D3(BJ)": -72.6, "r²SCAN-D4": -74.0, "ωB97M(2)": -69.7, "CCSD(T)": -67.5}], "agreement": {"margin": 4.0, "all methods": {"on_each_member's_sign": {"agree": 4, "disagree": 0}, "on_each_pair's_order": {"agree": 6, "disagree": 0}}, "PBE0-D3(BJ) against ωB97M-V": {"on_each_member's_sign": {"agree": 4, "disagree": 0}, "on_each_pair's_order": {"agree": 6, "disagree": 0}, "mean_difference": 2.28, "mean_absolute_difference_as_percent_of_the_mean_size": 7.2, "mean_absolute_difference_in_changes_between_members_as_percent_of_their_mean_size": 14.2}, "r²SCAN-D4 against ωB97M-V": {"on_each_member's_sign": {"agree": 4, "disagree": 0}, "on_each_pair's_order": {"agree": 6, "disagree": 0}, "mean_difference": -4.97, "mean_absolute_difference_as_percent_of_the_mean_size": 8.2, "mean_absolute_difference_in_changes_between_members_as_percent_of_their_mean_size": 6.3}, "ωB97M(2) against ωB97M-V": {"on_each_member's_sign": {"agree": 4, "disagree": 0}, "on_each_pair's_order": {"agree": 6, "disagree": 0}, "mean_difference": -0.925, "mean_absolute_difference_as_percent_of_the_mean_size": 1.8, "mean_absolute_difference_in_changes_between_members_as_percent_of_their_mean_size": 2.5}, "CCSD(T) against ωB97M-V": {"on_each_member's_sign": {"agree": 4, "disagree": 0}, "on_each_pair's_order": {"agree": 6, "disagree": 0}, "mean_difference": 2.43, "mean_absolute_difference_as_percent_of_the_mean_size": 4.4, "mean_absolute_difference_in_changes_between_members_as_percent_of_their_mean_size": 10.4}}}, {"quantity": "the saddle point's enthalpy over the separate reactants at 298 K, in kJ/mol", "methods_and_checks": ["Single points, in Gaussian bases, on PBE0-D3(BJ) structures, with shared vibrational and spin–orbit terms. CCSD(T) is in a triple-zeta basis, with MP2's correction to quadruple zeta. A member may never have been made. The check that follows covers only the members that are marked as within it. A check on 9 measured activation energies (of β-hydride elimination from alkyls of B, Al and Ga, and of the decay of SiH4, Si2H6 and GeH4) missed its marks, as only 5 gave a saddle in PBE0. With ωB97M-V added for such saddles, 9 of the same cases give one, and ωB97M-V is off by a mean of 10 kJ/mol (6.3%), and most on Si2H6, whose saddle lies under its products. Its changes between like molecules are 83% off, and too few are clear for a verdict. Any complex of the two reactants isn't calculated here. Where a Lewis acid meets a base such as NH3 or H2O, the barrier from their complex can be higher by 100 kJ/mol or more."], "members": [{"member": "HF, which leaves F on the centre and gives H–Me", "ωB97M-V": 140.8, "PBE0-D3(BJ)": 137.3, "r²SCAN-D4": 122.8, "ωB97M(2)": 149.0, "CCSD(T)": 158.1}, {"member": "NH3, which leaves NH2 on the centre and gives H–Me", "ωB97M-V": 228.7, "PBE0-D3(BJ)": 218.7, "r²SCAN-D4": 215.6, "ωB97M(2)": 234.6, "CCSD(T)": 236.1}, {"member": "H2O, which leaves OH on the centre and gives H–Me", "ωB97M-V": 204.5, "PBE0-D3(BJ)": 196.8, "r²SCAN-D4": 185.7, "ωB97M(2)": 211.3, "CCSD(T)": 215.8}, {"member": "H2S, which leaves SH on the centre and gives H–Me", "ωB97M-V": 204.3, "PBE0-D3(BJ)": 187.7, "r²SCAN-D4": 184.7, "ωB97M(2)": 212.0, "CCSD(T)": 213.7}], "agreement": {"margin": 4.0, "all methods": {"on_each_member's_sign": {"agree": 4, "disagree": 0}, "on_each_pair's_order": {"agree": 5, "disagree": 0, "too_close_to_tell": 1}}, "PBE0-D3(BJ) against ωB97M-V": {"on_each_member's_sign": {"agree": 4, "disagree": 0}, "on_each_pair's_order": {"agree": 5, "disagree": 0, "too_close_to_tell": 1}, "mean_difference": -9.45, "mean_absolute_difference_as_percent_of_the_mean_size": 4.9, "mean_absolute_difference_in_changes_between_members_as_percent_of_their_mean_size": 15.8}, "r²SCAN-D4 against ωB97M-V": {"on_each_member's_sign": {"agree": 4, "disagree": 0}, "on_each_pair's_order": {"agree": 5, "disagree": 0, "too_close_to_tell": 1}, "mean_difference": -17.4, "mean_absolute_difference_as_percent_of_the_mean_size": 8.9, "mean_absolute_difference_in_changes_between_members_as_percent_of_their_mean_size": 7.7}, "ωB97M(2) against ωB97M-V": {"on_each_member's_sign": {"agree": 4, "disagree": 0}, "on_each_pair's_order": {"agree": 5, "disagree": 0, "too_close_to_tell": 1}, "mean_difference": 7.15, "mean_absolute_difference_as_percent_of_the_mean_size": 3.7, "mean_absolute_difference_in_changes_between_members_as_percent_of_their_mean_size": 3.0}, "CCSD(T) against ωB97M-V": {"on_each_member's_sign": {"agree": 4, "disagree": 0}, "on_each_pair's_order": {"agree": 5, "disagree": 0, "too_close_to_tell": 1}, "mean_difference": 11.3, "mean_absolute_difference_as_percent_of_the_mean_size": 5.8, "mean_absolute_difference_in_changes_between_members_as_percent_of_their_mean_size": 12.0}}}]}